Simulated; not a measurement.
{"formula": "La2Be2GeO7", "space_group": "P-42_1m", "property": "second-order optical susceptibility", "method": {"name": "r²SCAN perturbation theory to third order, for the electrons at low frequency with the ions held", "program": "The DFT code, with our own scripts for the figures over directions", "known_error": "In our tests on 17 crystals with gaps over 1.5 eV in r²SCAN, a main entry was typically 15% from the one measured with infrared light and at worst 3 times it, in NaNO₂, and small entries were far rougher."}, "notes": ["The response has local fields but no excitons, and keeps r²SCAN's own gap, which is about 4.9 eV on its k-mesh, though a mesh can miss the band edges.", "d is half of χ⁽²⁾, in Voigt's notation with x, y and z along a, b and c. Symmetry, and Kleinman's at low frequency, gives the entries that aren't listed, and all change sign in the inverted crystal.", "A powder's d is Kurtz and Perry's root mean square over orientations, which ignores phase matching. The largest d is a size, without its sign.", "Miller's ratio is the powder's d over the cube of the mean linear susceptibility.", "The remaining notes are on the crystal's structure and ground state.", "The gap in r²SCAN is typically 20 to 30% too narrow, by our tests."], "structure": {"cell": {"a": 7.682, "c": 4.959}, "sites": [["La", "4e", 0.1608, 0.6608, 0.498], ["Be", "4e", 0.3672, 0.8672, 0.0372], ["Ge", "2a", 0, 0, 0], ["O", "2c", 0, 0.5, 0.8357], ["O", "4e", 0.3577, 0.8577, 0.7191], ["O", "8f", 0.077, 0.1735, 0.803]], "relaxed_in": "r²SCAN", "starting_structure": "a measured one from the Crystallography Open Database"}, "values": {"powder_d_pm_per_V": 0.37, "largest_d_with_pump_and_harmonic_polarised_alike_pm_per_V": 0.5, "light_polarised_for_that_d": "at θ = 55° from z and φ = 45° from x", "d_pm_per_V": {"d14": 0.44}, "refractive_indices_for_light_polarised": {"across c": 1.929, "along c": 1.878}, "miller_ratio_pm_per_V": 0.02}, "ground_state": {"method": "r²SCAN", "program": "dft", "energy_above_hull_meV_per_atom": 0, "magnetic_order": "none"}, "run_times": {"this_property": ["r²SCAN DFPT Raman tensors and χ⁽²⁾ with their ground state (24 atoms, 16 k-points, 36-point k-mesh for the density and further k-points of its own for the field's response): 51 s on 16 vCPUs (AMD EPYC)."]}}